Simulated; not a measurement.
{"material": "amorphous Sb₁₉Ga₁₃Se₆₈", "family": "chalcogenide glasses", "design": {"Ge": 0, "As": 0, "Sb": 19, "Si": 0, "Ga": 13, "chalcogens": {"Se": 100}}, "nominal_atomic_percent": {"Sb": 19, "Ga": 13, "Se": 68.0}, "method": "One small cell of this glass, which a learned potential quenched from the melt. r²SCAN-D3 in the DFT code relaxed the atoms without spin, in a cell whose volume the potential had set, and HSE06 was run on the result. A gap lies between a cell's highest filled and lowest empty levels at Γ. The gap without tail states leaves about four orbitals per hundred atoms out of each band. The formation energy is from the elements' crystals, with no correction. The quench is many orders of magnitude faster than any real melt's, and the glass has no hydrogen or pores, so a deposited film may be denser or lighter. This composition may crystallise or unmix when it is really melted. In tests r²SCAN-D3 lowered the potential's resting cells by 20 to 75 meV/atom, so the potential's structures are approximate. No glass with Sb and without Ge was compared with measurements. In such selenides this potential has given Sb four Se at 2.72 Å, where measured Ge–Ga–Sb–Se glasses have three at 2.58 Å, so this network may be its artefact.", "check_against_measurements": "None of these values has been checked against measurements.", "atoms_in_the_cell": {"Ga": 11, "Sb": 15, "Se": 55}, "shows_crystalline_order": false, "formation_energy_ev_per_atom": -0.257, "relaxation": {"converged": true, "steps": 20, "energy_change_ev": -3.55, "largest_force_left_ev_per_angstrom": 0.052}, "structure_from_the_learned_potential": {"cubic_cell_side_angstrom": 13.26, "positions_angstrom": {"Ga": [[3.333, 10.529, 1.194], [7.613, 12.872, 4.498], [6.49, 4.513, 10.064], [1.895, 10.002, 7.326], [5.134, 12.298, 12.724], [8.863, 0.237, 7.866], [4.826, 0.017, 3.165], [1.869, 11.37, 11.309], [6.263, 2.44, 12.99], [1.663, 12.231, 4.303], [4.581, 10.024, 5.01]], "Sb": [[9.848, 8.215, 6.181], [12.74, 13.156, 8.128], [10.083, 12.327, 1.672], [10.257, 5.602, 3.495], [9.597, 9.807, 9.478], [2.245, 7.38, 9.654], [1.161, 2.625, 6.135], [3.604, 6.79, 3.893], [13.229, 7.291, 2.082], [0.056, 3.571, 0.751], [6.745, 3.03, 6.375], [0.231, 3.396, 9.609], [10.37, 6.046, 9.487], [11.204, 9.485, 13.141], [3.46, 4.226, 12.129]], "Se": [[9.866, 12.266, 4.248], [5.596, 6.394, 11.408], [8.891, 10.129, 0.854], [10.43, 11.701, 7.471], [2.563, 10.018, 3.48], [12.865, 6.095, 4.319], [5.498, 7.813, 5.286], [0.265, 11.192, 5.974], [7.914, 8.705, 7.786], [0.303, 0.183, 2.695], [11.482, 1.683, 9.715], [9.188, 2.381, 6.9], [10.599, 2.993, 3.651], [6.523, 5.215, 7.822], [0.075, 12.852, 12.105], [9.273, 7.694, 11.193], [11.14, 6.267, 0.913], [5.13, 2.584, 10.76], [10.677, 2.304, 1.465], [6.808, 12.605, 6.873], [8.709, 3.721, 10.761], [12.38, 5.451, 11.018], [1.612, 2.329, 12.23], [1.864, 1.358, 8.374], [1.938, 7.618, 7.1], [1.727, 5.644, 1.036], [9.386, 5.695, 6.034], [2.776, 4.835, 9.386], [3.922, 12.429, 10.67], [5.455, 10.07, 0.252], [7.59, 5.136, 2.728], [7.102, 0.264, 13.252], [6.133, 11.176, 3.47], [7.596, 11.348, 10.377], [11.414, 11.55, 11.497], [3.476, 4.208, 6.381], [4.136, 4.227, 4.137], [0.717, 10.357, 9.427], [12.16, 1.178, 5.991], [11.635, 8.028, 8.082], [1.19, 2.358, 2.817], [6.683, 1.559, 3.46], [3.437, 13.04, 1.158], [5.599, 1.213, 7.836], [12.207, 10.813, 1.923], [8.572, 0.201, 10.241], [12.932, 4.458, 7.294], [3.351, 0.437, 5.014], [4.68, 6.951, 1.501], [4.822, 7.888, 9.749], [1.79, 9.58, 12.904], [4.063, 10.907, 7.154], [7.016, 7.194, 1.833], [4.572, 3.293, 1.111], [8.09, 4.045, 13.017]]}}, "structure_relaxed_by_dft": {"cubic_cell_side_angstrom": 13.26, "positions_angstrom": {"Ga": [[3.377, 10.391, 1.218], [7.501, 12.436, 4.782], [6.533, 4.671, 9.97], [1.757, 10.141, 7.514], [5.181, 12.178, 12.834], [9.023, 0.305, 7.814], [4.797, 13.092, 3.291], [1.911, 11.584, 11.509], [6.244, 2.301, 13.021], [1.726, 12.058, 4.4], [4.378, 9.843, 5.149]], "Sb": [[10.262, 8.616, 5.901], [12.884, 13.135, 8.132], [10.0, 11.912, 1.924], [10.737, 5.227, 3.729], [9.584, 9.759, 9.248], [1.878, 7.344, 9.928], [1.039, 2.798, 6.022], [3.47, 6.505, 4.004], [13.254, 7.187, 2.114], [0.174, 3.008, 0.503], [7.241, 2.972, 5.693], [0.133, 3.452, 9.596], [10.12, 5.927, 9.404], [11.713, 9.655, 13.255], [3.617, 4.297, 12.297]], "Se": [[9.692, 11.638, 4.497], [5.738, 6.69, 11.111], [9.105, 9.814, 0.667], [10.56, 11.756, 7.578], [2.493, 9.868, 3.489], [13.137, 5.954, 4.407], [5.278, 7.625, 5.318], [0.193, 11.114, 5.939], [8.053, 9.061, 7.25], [0.094, 0.441, 3.135], [11.628, 1.479, 9.991], [9.531, 2.325, 6.687], [10.198, 2.705, 2.587], [6.496, 5.174, 7.578], [0.297, 13.021, 12.761], [9.053, 7.774, 10.937], [10.687, 6.739, 1.681], [5.216, 2.778, 10.786], [10.129, 3.342, 0.413], [6.862, 12.691, 7.15], [8.733, 3.906, 10.51], [12.135, 5.468, 10.933], [1.885, 2.311, 11.97], [1.915, 1.663, 8.196], [1.463, 7.74, 7.425], [1.154, 5.457, 0.533], [9.207, 6.159, 5.529], [2.4, 4.865, 9.517], [3.961, 12.494, 10.808], [5.476, 9.891, 0.223], [7.502, 4.949, 2.427], [7.181, 0.184, 0.012], [5.976, 10.952, 3.675], [8.225, 11.562, 10.743], [11.512, 12.044, 12.163], [4.255, 4.437, 6.974], [4.301, 4.061, 4.647], [0.571, 10.965, 9.537], [12.276, 1.254, 5.144], [11.645, 8.405, 8.111], [1.483, 2.314, 2.667], [6.906, 1.154, 3.535], [3.481, 12.878, 1.279], [5.733, 1.529, 7.24], [12.231, 10.61, 2.35], [8.902, 0.472, 10.204], [12.599, 4.335, 7.263], [3.324, 0.369, 5.072], [4.434, 6.778, 1.565], [4.474, 7.59, 9.359], [1.674, 9.619, 12.936], [4.023, 10.722, 7.318], [6.723, 7.099, 1.902], [4.55, 3.064, 1.189], [7.893, 4.299, 0.099]]}}, "run_times": ["a learned potential's quench at 0.5 K/ps in LAMMPS, 4 melts to a run, 4 runs (400 atoms): 5,895 to 6,085 s each on 4 vCPUs (AMD EPYC).", "a learned potential's quench of 6 small cells in LAMMPS (81 atoms): 250 s on 4 vCPUs (AMD EPYC).", "r²SCAN-D3 relaxation, 6 runs (81 to 82 atoms): 182 to 707 s each on 16 vCPUs (AMD EPYC, Intel Xeon).", "r²SCAN-D3 single point, 6 runs (81 to 82 atoms): 9 to 19 s each on 16 vCPUs (AMD EPYC, Intel Xeon).", "HSE06 single point, 6 runs (81 to 82 atoms): 28 to 120 s each on 16 vCPUs (AMD EPYC, Intel Xeon)."]}